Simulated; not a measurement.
{"formula": "La2Ag4Zn3", "space_group": "Fmmm", "property": "optical response and colour of a metal", "method": {"name": "r²SCAN", "program": "dft", "known_error": "In our tests on 21 metals, its reflectance near 633 nm missed the measured one by 4 percentage points in the median, but by 19 to 28 in copper, TiN and AuAl₂, and in an earlier test by 38 in VN."}, "notes": ["The spectrum is that of independent particles, without local fields or spin–orbit coupling. The free electrons' damping isn't calculated, but taken as 0.1 eV. The transitions between bands are smeared by 0.1 eV, and their lifetimes, which would smooth peaks and dips, are left out.", "A reflectance is a flat surface's at normal incidence, and the colour is that of its mirror reflection in daylight. They and ε are means over polarisations. The film is free-standing and has that mean ε, and the sunlight is AM1.5G. The sphere is far smaller than the wavelength, and a value for a range is a mean over photon energy.", "r²SCAN puts the filled d bands of Ag too high, so any transitions from them begin too low, in a true metal by some tenths of an eV. r²SCAN misplaces the f levels of La, so the transitions from or to them are unreliable.", "The lowest plasmon is taken as the first energy at which ε₁ rises through zero with an ε₂ under 2, or under 5 if that zero is sharp. The strongest peak of energy loss can lie far higher. Over 8 eV ε₁ often grazes zero, so the plasmon can be many eV wide, and another zero could have counted. Its energy hasn't been tested against measurement."], "structure": {"cell": {"a": 5.393, "b": 9.509, "c": 14.382}, "sites": [["La", "8i", 0, 0, 0.3679], ["Ag", "16m", 0, 0.1673, 0.1687], ["Zn", "4a", 0, 0, 0], ["Zn", "8e", 0.25, 0.25, 0]], "relaxed_in": "r²SCAN", "starting_structure": "a calculated one from the Alexandria database"}, "values": {"unscreened_plasma_energy_of_free_electrons_eV": 3.92, "least_unscreened_plasma_energy_over_polarisations_eV": 3.6, "polarisation_of_plasmon_and_onset": "along b", "lowest_plasmon_eV": 11.42, "interband_onset_eV": null, "reflectance_percent": {"450 nm": 57, "550 nm": 62, "633 nm": 63, "650 nm": 62}, "permittivity_at_633_nm": {"ε1": -8.0, "ε2": 19}, "interband_ε2": {"0.5 eV": 68, "0.75 eV": 59, "1 eV": 43, "1.25 eV": 30, "1.5 eV": 25, "2 eV": 19, "3 eV": 7.2, "5 eV": 7.8}, "plasmonic_quality_−ε1/ε2_at_633_nm": 0.41, "colour_CIELAB": {"L*": 83, "a*": -1, "b*": 5, "C*": 5}, "sunlight_absorbed_by_an_opaque_piece_percent": 36, "daylight_through_a_10_nm_film_percent": 27, "width_of_hyperbolic_range_eV": 0.0, "absorption_of_a_small_sphere_in_water_um2_per_um3": {"400 to 700 nm": 23, "700 to 1350 nm": 4.8}, "mean_interband_ε2_from_800_to_2500_nm": 43}, "ground_state": {"method": "r²SCAN", "program": "dft", "energy_above_hull_meV_per_atom": 19, "magnetic_order": "none"}, "notes_on_the_results": {"notes": ["The free electrons' plasma energy is 3.92 eV (3.6 along a, 4.2 along b and 3.9 along c). The plasmon is given for light polarised along b, where the crystal conducts best. That polarisation's ε₁ first rises through zero at 4.37 eV, but with an ε₂ of 6.9 that is too damped to count as a plasmon. The lowest zero that is sharp, or has little loss, is the plasmon at 11.42 eV. By axis, the lowest plasmons are: none under 8 eV (a zero at 0.86 eV is too damped) along a, none under 8 eV (a zero at 4.37 eV is too damped) along b and 3.91 eV along c.", "Up to 8 eV, the mean ε₂ of the transitions between bands has a local peak of 8.7 at 4.8 eV. For light polarised along b, the ε₂ of the transitions between bands is already over 1 at 0.3 eV, the lowest energy that is looked at, so no onset is given. A clear window, in which it stays under 1 just above the plasmon, is looked for only where the plasmon lies under 5 eV.", "At 633 nm, by axis, ε is −5.1 + 23i along a, −5.7 + 18i along b and −13 + 17i along c. Depending on the polarisation, it reflects 60% along a, 59% along b and 69% along c, a contrast of 10 points.", "Between 0.5 and 5 eV, a small sphere of it in water absorbs with its most prominent peak at 3.77 eV, where its cross-section for each volume is 59 μm² per μm³ and ε is −1.6 + 4.2i for the polarisation that absorbs most. The sphere's plasmon needs ε₁ near −3.5 and a small ε₂.", "From 3.91 eV to 4.37 eV, ε₁ is negative for one polarisation and positive for another, and that is the widest of several such stretches. But to count as hyperbolic it has to be larger in size than ε₂ in both, and no such range is 0.05 eV wide. Within that stretch it comes nearest at 3.99 eV, where ε is −1.1 + 6.3i along a, −0.93 + 7.5i along b and 0.81 + 4.5i along c."]}, "run_times": {"this_property": ["r²SCAN single point with independent-particle optics (9 atoms, 324 k-points, 78 empty bands, k·p interpolation between the k-points): 26 min on 4 vCPUs (AMD EPYC)."]}}